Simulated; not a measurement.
{"reaction": "Ge(NMe2)(OiPr)3 → Ge(NMe2)(OiPr)2 + OiPr", "what": "Loss of OiPr from (dimethylamino)triisopropoxygermane as a radical, in the gas", "ligands": {"NMe2": "dimethylamido", "OiPr": "isopropoxo"}, "about": "Each species is calculated as one uncharged molecule in vacuum, in its lowest form found, whatever its form in a real solid, liquid or vapour. Molecules are chosen to fill series, and some have never been made.", "series": ["Loss of OiPr from M(NMe2)(OiPr)3 as a radical, in the gas", "Loss of X from Ge(NMe2)X3 as a radical, in the gas", "Loss of OiPr from Ge(OiPr)3Z as a radical, in the gas", "Loss of OiPr from Ge(OiPr)ₙ(NMe2)₄₋ₙ as a radical, in the gas"], "method": {"program": "The DFT code, in Gaussian basis sets, with all electrons and scalar relativity (X2C).", "structures": "Shapes, conformers and spins were searched with the learned potential OrbMol-v2. The lowest few of each spin were then relaxed in PBE0-D3(BJ), which also gave the harmonic vibrations. That used x2c-TZVPPall on C and H, and the energies' basis on other atoms.", "energies": "Single points on those structures, each with a search for lower electronic states, in x2c-TZVPPall (quadruple zeta from K on) with added diffuse functions, and with no counterpoise correction. Open shells are unrestricted, and so is a singlet where that lowers it. Each species has the spin that is lowest in ωB97M-V, which is the main method. ωB97M(2) is a double hybrid.", "CCSD(T)": "On restricted Hartree–Fock orbitals, in x2c-TZVPPall, plus MP2's change on going to x2c-QZVPPall with added diffuse functions. Hf to Hg instead have cc-pwCVTZ-PP and cc-pwCVQZ-PP, with core potentials. The valence is correlated, with any shells just under it, and the rest is frozen. It isn't extrapolated to a complete basis.", "thermal_terms": "An ideal gas at 1 bar, of rigid rotors with PBE0-D3(BJ)'s unscaled harmonic vibrations. The entropy of modes under about 100 cm⁻¹ is damped by Grimme's formula. Only one conformer counts, so entropies and free energies of floppy molecules are rough. All the methods share these terms, and the spin–orbit shift.", "charges_and_bond_orders": "Intrinsic charges and spin populations come from the DFT code's own form of intrinsic atomic orbitals, and bond orders are Wiberg–Mayer indices in similar orbitals.", "spin_orbit_coupling": "Only degenerate radicals' first-order lowering is counted, from their PBE0 orbitals, or for a free atom from the DFT code's built-in PBE atom."}, "check_against_measurements": "This reaction counts as unchecked, as the check had too few cases like it. On 36 measured main-group bond enthalpies (nearly all to H, halogens or alkyls, and none of them to Ga or In), ωB97M-V is off by a mean of 10 kJ/mol (3.1%), and passes the marks that were set beforehand.", "check_of_the_search": "Of 139 random reactions that were searched again, with 2.5 times the effort and other random starts, 0 of 263 species and 2 of 32 saddles came out over 4 kJ/mol lower. The largest fall in a barrier was 41 kJ/mol (13%). The reaction enthalpies moved by a mean of 0.1 kJ/mol (0.04%). That leaves out 1 whose repeat hadn't ended.", "products_less_reactants": {"enthalpy_at_298_K_kJ_per_mol": {"ωB97M-V": 382.5, "PBE0-D3(BJ)": 360.0, "r²SCAN-D4": 345.4, "ωB97M(2)": 393.2, "CCSD(T)": 400.9}, "agreement": "The 5 values agree on its sign. They span 56 kJ/mol, or 15% of ωB97M-V's.", "its_parts_kJ_per_mol": {"ωB97M-V electronic energy": 396.1, "spin–orbit shift": 0.0, "PBE0-D3(BJ) zero-point energy": -14.8, "heating to 298 K": 1.2}, "PBE0-D3(BJ)_entropy_at_298_K_J_per_mol_K": 205, "ωB97M-V_Gibbs_energy_at_1_bar_kJ_per_mol": {"298 K": 321, "500 K": 277, "700 K": 233}, "D3(BJ)_dispersion's_part_of_PBE0's_value_kJ_per_mol": 20.1}, "the_broken_bond_in_PBE0-D3(BJ)": {"ligand": "OiPr", "distances_Å": {"Ge–O": 1.761}, "bond_order": 0.76, "relaxed_force_constant_N_per_m": 385, "ligand's_intrinsic_charge_e": -0.42, "ligand's_Bader_charge_e": -0.64, "electronic_energy_to_part_the_unrelaxed_fragments_kJ_per_mol": 404, "their_relaxation_afterwards_kJ_per_mol": {"the rest": -25, "the ligand": -7}}, "ceilings_on_the_rate": {"method": "A rough ceiling, as no path was searched: the equilibrium constant, times the rate at which the two products would rejoin if every collision of hard spheres 5 Å across did so, and at most kT/h. A barrier to rejoining, a change of spin or the need to line up makes the real rate lower, perhaps by powers of ten. It's the forward rate alone, in the high-pressure limit, so a small molecule at a reactor's pressure can be far slower, and a surface far faster. The rates aren't checked against measurements, and an error of 10 kJ/mol changes one 8-fold at 300 °C. The methods share their entropies, whose error can be tenfold too, and isn't in the spread.", "200 °C": {"log10_of_the_rate_per_s": {"ωB97M-V": -21.5, "PBE0-D3(BJ)": -19.0, "r²SCAN-D4": -17.4, "ωB97M(2)": -22.7, "CCSD(T)": -23.5}, "spread_across_methods_in_powers_of_ten": 6.1, "in_ωB97M-V": {"set_by": "the products' parting", "ΔH_kJ_per_mol": 381, "log10_of_the_prefactor_of_exp(−ΔH/RT)_per_s": 20.6}}, "300 °C": {"log10_of_the_rate_per_s": {"ωB97M-V": -14.1, "PBE0-D3(BJ)": -12.0, "r²SCAN-D4": -10.7, "ωB97M(2)": -15.1, "CCSD(T)": -15.8}, "spread_across_methods_in_powers_of_ten": 5.1, "in_ωB97M-V": {"set_by": "the products' parting", "ΔH_kJ_per_mol": 381, "log10_of_the_prefactor_of_exp(−ΔH/RT)_per_s": 20.6}}, "400 °C": {"log10_of_the_rate_per_s": {"ωB97M-V": -8.9, "PBE0-D3(BJ)": -7.1, "r²SCAN-D4": -6.0, "ωB97M(2)": -9.7, "CCSD(T)": -10.3}, "spread_across_methods_in_powers_of_ten": 4.3, "in_ωB97M-V": {"set_by": "the products' parting", "ΔH_kJ_per_mol": 380, "log10_of_the_prefactor_of_exp(−ΔH/RT)_per_s": 20.6}}}, "species": [{"species": "Ge(NMe2)(OiPr)3", "name": "(dimethylamino)triisopropoxygermane", "formula": "C11H27GeNO3", "spin": "singlet", "starts_relaxed": {"by the learned potential": 48, "by DFT, until clearly higher": 2}, "in_PBE0-D3(BJ)": {"bonds_to_the_centre": [{"ligand": "NMe2", "count": 1, "distances_Å": {"Ge–N": 1.8}, "bond_order": 0.86, "relaxed_force_constant_N_per_m": 354, "ligand's_intrinsic_charge_e": -0.29}, {"ligand": "OiPr", "count": 3, "distances_Å": {"Ge–O": 1.758}, "bond_order": 0.77, "relaxed_force_constant_N_per_m": 387, "ligand's_intrinsic_charge_e": -0.43}], "angles_degrees": {"N–Ge–O": [105, 111, 114], "O–Ge–O": [105, 110, 112]}, "centre's_charge_e": {"intrinsic": 1.56, "Bader": 2.42}, "dipole_moment_D": 0.63, "highest_filled_level_eV": -6.43, "orbital_gap_eV": 6.2, "zero_point_energy_kJ_per_mol": 992.9, "entropy_at_298_K_J_per_mol_K": 656, "strongest_harmonic_infrared_bands_[cm⁻¹,km/mol]": [[1000, 194], [1009, 300], [1149, 227], [2983, 176], [3130, 172]], "atoms_Å": "Ge 0.000 0.000 0.000; C 1.987 1.297 -1.503; N 1.270 0.064 -1.274; C 2.075 -1.122 -1.454; H 2.865 1.406 -0.849; H 1.329 2.150 -1.343; H 2.340 1.331 -2.540; H 1.480 -2.018 -1.273; H 2.442 -1.170 -2.486; H 2.948 -1.150 -0.786; C 0.564 -2.504 2.422; C 0.022 -1.098 2.575; C 0.294 -0.521 3.947; O 0.637 -0.234 1.622; H 0.121 -3.173 3.163; H 0.332 -2.894 1.430; H 1.647 -2.504 2.558; H -1.061 -1.123 2.406; H -0.108 0.490 4.027; H -0.163 -1.138 4.723; H 1.370 -0.476 4.128; C -1.424 -1.897 -2.586; C -2.037 -1.323 -1.325; C -3.255 -2.100 -0.874; O -1.093 -1.357 -0.255; H -1.113 -2.930 -2.415; H -0.551 -1.315 -2.888; H -2.146 -1.885 -3.405; H -2.332 -0.283 -1.514; H -2.978 -3.132 -0.652; H -4.019 -2.106 -1.654; H -3.683 -1.657 0.026; C -1.656 3.567 0.799; C -1.517 2.078 1.025; C -2.861 1.400 1.207; O -0.833 1.545 -0.104; H -2.158 4.041 1.645; H -0.675 4.028 0.676; H -2.242 3.757 -0.103; H -0.910 1.910 1.923; H -2.741 0.326 1.363; H -3.388 1.811 2.070; H -3.481 1.547 0.319"}}, {"species": "Ge(NMe2)(OiPr)2", "name": "(dimethylamido)diisopropoxogermanium", "formula": "C8H20GeNO2", "spin": "doublet", "⟨S²⟩_in_ωB97M-V": 0.757, "starts_relaxed": {"by the learned potential": 40, "by DFT, until clearly higher": 2}, "in_PBE0-D3(BJ)": {"bonds_to_the_centre": [{"ligand": "NMe2", "count": 1, "distances_Å": {"Ge–N": 1.853}, "bond_order": 0.96, "relaxed_force_constant_N_per_m": 242, "ligand's_intrinsic_charge_e": -0.17}, {"ligand": "OiPr", "count": 2, "distances_Å": {"Ge–O": 1.795}, "bond_order": 0.79, "relaxed_force_constant_N_per_m": 315, "ligand's_intrinsic_charge_e": -0.42}], "angles_degrees": {"N–Ge–O": [101, 106], "O–Ge–O": [108]}, "centre's_charge_e": {"intrinsic": 1.01, "Bader": 1.64}, "centre's_intrinsic_spin_population": 0.51, "dipole_moment_D": 0.97, "highest_filled_level_eV": -5.74, "orbital_gap_eV": 2.94, "zero_point_energy_kJ_per_mol": 730.1, "entropy_at_298_K_J_per_mol_K": 562, "strongest_harmonic_infrared_bands_[cm⁻¹,km/mol]": [[985, 206], [1159, 156], [2990, 223], [3045, 126], [3130, 148]], "atoms_Å": "Ge 0.000 0.000 0.000; C 2.342 1.583 0.281; N 1.792 0.376 -0.286; C 2.384 -0.001 -1.546; H 2.271 2.445 -0.395; H 3.404 1.425 0.501; H 1.836 1.822 1.217; H 3.445 -0.229 -1.392; H 2.325 0.794 -2.302; H 1.897 -0.895 -1.936; C -1.067 -0.656 3.822; C -1.303 -0.006 2.475; C -1.864 1.397 2.609; O -0.059 0.018 1.794; H -1.997 -0.722 4.390; H -0.349 -0.069 4.398; H -0.663 -1.662 3.697; H -2.025 -0.620 1.915; H -2.027 1.844 1.626; H -1.162 2.027 3.160; H -2.817 1.389 3.142; C 1.378 -3.050 0.619; C -0.087 -2.792 0.327; C -0.762 -3.978 -0.326; O -0.240 -1.684 -0.555; H 1.491 -3.897 1.299; H 1.841 -2.176 1.081; H 1.912 -3.277 -0.306; H -0.595 -2.575 1.275; H -1.811 -3.759 -0.525; H -0.275 -4.211 -1.275; H -0.705 -4.858 0.318"}}, {"species": "OiPr", "name": "isopropoxyl radical", "formula": "C3H7O", "smiles": "CC(C)[O]", "spin": "doublet", "⟨S²⟩_in_ωB97M-V": 0.754}], "run_times": ["search over shapes, conformers and spins, with the learned potential OrbMol-v2, 3 runs (11 to 43 atoms): 14 to 669 s each on 4 vCPUs (AMD EPYC).", "PBE0-D3(BJ) relaxations and vibrations, in the DFT code, 2 runs (32 to 43 atoms): 537 to 658 s each on 16 vCPUs (AMD EPYC).", "single points in four functionals, with PBE0's charges and bond orders, in the DFT code, 2 runs (32 to 43 atoms): 155 to 289 s each on 16 vCPUs (AMD EPYC).", "PBE0-D3(BJ) relaxations and vibrations, in the DFT code (11 atoms): 35 s on 4 vCPUs (AMD EPYC).", "single points in four functionals, with PBE0's charges and bond orders, in the DFT code (11 atoms): 49 s on 4 vCPUs (AMD EPYC).", "CCSD(T) in a triple-zeta basis, and MP2 in a quadruple-zeta one, in the DFT code, 2 runs (32 to 43 atoms): 153 to 176 s each on one H200.", "CCSD(T) in a triple-zeta basis, and MP2 in a quadruple-zeta one, in the DFT code (11 atoms): 95 s on 8 vCPUs (AMD EPYC).", "PBE0-D3(BJ) single points of the two unrelaxed fragments, in the DFT code (32 atoms): 14 s on 16 vCPUs (AMD EPYC)."]}